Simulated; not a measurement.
{"material": "amorphous Ge₂₂Te₄₃S₃₅", "family": "infrared chalcogenide glasses", "design": {"base": "Te", "second": "Ge", "second_percent": 22, "third": "S", "third_percent": 35, "fourth": null, "fourth_percent": 0}, "nominal_atomic_percent": {"Ge": 22.0, "S": 35.0, "Te": 43.0}, "method": "One cell of this glass, which learned potentials quenched from the melt and DFT then relaxed. One cell's values scatter about the glass's. The melts were cooled under a load, which was chosen to bring six trial glasses near their measured densities. So fast a quench leaves more disorder than a real glass has, and the composition may really crystallise or unmix. VASP then calculated the cells in r²SCAN+rVV10 at one k-point, without spin. A cell counts as relaxed if no force is over 0.15 eV/Å. A learned potential proposes how the ions follow a strain or a field, and directions in which it slides are pinned. That can leave one cell's modulus a fifth too high. The moduli are Voigt's averages, an upper bound. Neighbours are counted within 0.4 Å of the sum of their covalent radii but not across four-membered rings, and their means are over the atoms. The mean bond length averages each kind of bond's median. The formation energy is from the elements' crystals and molecules, whose runs had their own cutoff and k-meshes, with no correction. The electrons' responses are plain r²SCAN's. The spectrum is of independent electrons on a finer mesh, with the empty bands raised by HSE06's shift. Tauc's line is fitted where α is 100,000 to 400,000 per cm. The index is at 1550 nm, from that spectrum alone. The index leaves out the defects' absorption, below the Tauc gap or under 0.25 eV in r²SCAN. A nearly gapless cell's index can be a fifth from the others'.", "check_against_measurements": {"summary": "Against measurements on chalcogenide films and glasses, this method's mean error, and its root-mean-square error in a change, were: density 3% low and 4% (32 cases, and 1 with no value); Young's modulus 14% low and 20% (32 cases); index 7% high and 11% (18 cases); dielectric constant κ 4% high and 24% (8 cases, and 2 with no value); Tauc gap 22% low and 29% (27 cases). Over amorphous materials of all sorts, they were 1% high and 2% for 50 bond lengths, and 1% high and 13% for 53 coordination numbers. Between like materials the Tauc gap did no better than predicting no change. There were too few cases to judge dielectric constant κ. No formation energy or thermal conductivity was compared.", "properties": {"density": {"bar": "met", "least_change_taken_as_resolved": "10%"}, "Young's modulus": {"bar": "missed, with an error in a change of 20%, against a bar of 13% and 44% for predicting no change", "least_change_taken_as_resolved": "22%"}, "refractive index": {"bar": "missed, with an error in a change of 11%, against a bar of 3.5% and 22% for predicting no change", "least_change_taken_as_resolved": "13%"}, "mean bond length": {"bar": "missed, with an error in a change of 2.7% among films, against a bar of 2% and 22% for predicting no change", "least_change_taken_as_resolved": "4%"}, "mean coordination number": {"bar": "missed, with an error in a change of 13% (15% among films), against a bar of 10% and 69% for predicting no change", "least_change_taken_as_resolved": "17%"}}, "failed": {"Tauc gap, between like materials": "an error in a change of 29%, against a bar of 9% and 24% for predicting no change"}}, "caution": "Some of these results are doubtful; see the notes after them.", "atoms_in_the_cell": {"Ge": 22, "S": 35, "Te": 43}, "density_g_per_cm3": 4.225, "youngs_modulus_gpa": 17.664, "mean_coordination": 2.46, "mean_bond_length_angstrom": 2.451, "formation_energy_ev_per_atom": -0.108, "static_dielectric_constant": 13.651, "refractive_index": 2.995, "tauc_gap_ev": 1.021, "bulk_modulus_gpa": 13.078, "shear_modulus_gpa": 6.928, "electronic_dielectric_constant": 8.318, "hse06_gap_between_levels_at_gamma_ev": 1.145, "failures": [], "structure_from_the_learned_potential": {"cubic_cell_side_angstrom": 14.676, "positions_angstrom": {"Ge": [[1.068, 3.404, 9.123], [13.313, 2.643, 13.355], [7.254, 13.286, 12.707], [0.592, 10.959, 7.766], [0.761, 3.363, 1.23], [11.38, 7.737, 12.53], [14.354, 2.237, 6.871], [1.803, 4.666, 12.99], [1.627, 11.664, 10.849], [10.645, 1.076, 2.942], [5.557, 9.146, 8.824], [9.677, 0.528, 14.304], [13.084, 14.583, 4.816], [13.772, 5.678, 11.33], [13.74, 10.401, 12.679], [10.515, 14.151, 11.817], [13.14, 12.699, 10.198], [5.03, 10.981, 11.331], [6.115, 5.445, 8.058], [4.133, 4.465, 10.15], [0.166, 9.01, 5.593], [10.918, 2.14, 6.275]], "S": [[13.432, 12.177, 8.073], [14.197, 1.815, 9.066], [6.367, 11.238, 13.12], [12.066, 11.172, 11.402], [7.836, 14.002, 0.092], [12.481, 7.368, 10.631], [9.57, 2.307, 4.493], [13.534, 4.182, 0.522], [0.795, 2.812, 12.326], [12.279, 4.117, 11.782], [11.787, 14.448, 10.04], [3.904, 5.843, 8.382], [6.331, 4.055, 9.862], [3.294, 12.069, 12.218], [0.439, 5.486, 9.535], [1.442, 3.565, 6.91], [12.668, 3.518, 6.137], [2.61, 4.282, 0.352], [0.377, 8.75, 7.822], [11.342, 13.766, 13.862], [0.661, 9.697, 11.247], [9.994, 2.15, 1.097], [8.919, 12.699, 11.307], [12.792, 8.832, 13.922], [4.397, 8.917, 10.758], [0.379, 0.477, 5.644], [2.996, 2.585, 9.924], [12.803, 1.483, 3.238], [9.587, 1.449, 12.271], [0.705, 11.217, 5.554], [3.713, 5.489, 12.051], [11.566, 0.028, 6.464], [0.299, 13.431, 11.199], [0.397, 6.398, 12.993], [2.411, 11.725, 8.754]], "Te": [[2.185, 12.5, 2.832], [4.69, 10.769, 5.132], [7.38, 6.844, 4.478], [6.555, 1.743, 3.079], [12.708, 12.308, 3.699], [7.077, 10.821, 1.792], [10.306, 11.22, 7.108], [0.463, 0.793, 1.155], [3.812, 4.449, 4.367], [8.105, 0.507, 8.453], [8.732, 9.811, 3.699], [10.594, 7.502, 1.554], [1.142, 10.303, 1.49], [4.267, 8.513, 6.635], [0.204, 6.703, 2.413], [12.54, 8.117, 4.762], [4.837, 14.054, 6.198], [7.06, 7.399, 0.019], [11.107, 8.626, 7.074], [14.556, 12.086, 14.435], [4.466, 8.2, 14.404], [0.878, 4.279, 3.683], [4.077, 13.55, 1.201], [10.179, 13.176, 2.92], [7.64, 7.503, 8.714], [5.706, 0.405, 11.584], [5.619, 1.508, 7.745], [6.623, 4.332, 5.649], [3.852, 1.905, 3.038], [7.591, 6.985, 11.836], [9.616, 2.776, 8.4], [9.922, 5.947, 3.689], [2.031, 7.926, 4.098], [5.031, 2.025, 13.663], [6.917, 4.825, 1.12], [6.941, 13.944, 4.481], [2.422, 0.253, 14.02], [9.263, 9.161, 11.976], [4.768, 9.38, 2.321], [7.65, 10.984, 6.056], [6.282, 11.619, 9.111], [10.785, 5.686, 14.028], [7.412, 3.588, 13.442]]}}, "structure_relaxed_by_dft": {"cubic_cell_side_angstrom": 14.776, "positions_angstrom": {"Ge": [[1.076, 3.489, 9.163], [13.374, 2.567, 13.26], [7.328, 13.292, 12.762], [0.554, 11.032, 7.886], [0.677, 3.274, 1.056], [11.391, 7.74, 12.628], [14.573, 2.365, 6.811], [1.731, 4.669, 12.98], [1.606, 11.745, 11.023], [10.805, 1.07, 2.897], [5.498, 9.276, 8.928], [9.716, 0.471, 14.381], [13.296, 0.013, 4.813], [13.764, 5.669, 11.371], [13.789, 10.497, 12.902], [10.569, 14.212, 11.86], [13.242, 12.786, 10.333], [5.011, 11.048, 11.448], [6.227, 5.548, 8.194], [4.143, 4.58, 10.226], [0.151, 8.95, 5.81], [11.108, 2.24, 6.213]], "S": [[13.51, 12.287, 8.187], [14.359, 1.844, 8.982], [6.43, 11.245, 13.181], [12.153, 11.264, 11.555], [7.898, 13.99, 0.06], [12.447, 7.359, 10.698], [9.73, 2.321, 4.442], [13.538, 4.075, 0.376], [0.777, 2.822, 12.227], [12.303, 4.069, 11.751], [11.903, 14.556, 10.135], [4.014, 5.992, 8.471], [6.358, 4.204, 10.049], [3.31, 12.142, 12.377], [0.36, 5.547, 9.579], [1.523, 3.742, 6.955], [12.873, 3.619, 6.041], [2.529, 4.238, 0.237], [0.306, 8.834, 8.061], [11.396, 13.825, 13.914], [0.654, 9.784, 11.51], [9.992, 2.099, 1.084], [8.988, 12.727, 11.336], [12.832, 8.801, 14.0], [4.398, 8.976, 10.884], [0.523, 0.643, 5.544], [3.038, 2.683, 9.924], [12.965, 1.523, 3.167], [9.574, 1.388, 12.346], [0.796, 11.156, 5.669], [3.648, 5.567, 12.13], [11.832, 0.155, 6.506], [0.275, 13.504, 11.398], [0.29, 6.374, 13.055], [2.365, 11.789, 8.919]], "Te": [[2.524, 12.677, 2.699], [4.664, 10.943, 5.269], [7.314, 6.898, 4.557], [6.51, 1.816, 3.153], [12.997, 12.462, 3.758], [6.781, 10.848, 1.89], [10.431, 11.395, 6.949], [0.488, 0.665, 0.962], [3.496, 4.199, 4.031], [8.331, 0.743, 8.595], [8.588, 9.976, 3.699], [10.707, 7.508, 1.64], [1.676, 10.443, 1.341], [4.338, 8.615, 6.649], [0.47, 6.874, 2.476], [12.604, 8.165, 4.901], [4.947, 14.353, 6.345], [7.068, 7.291, 0.147], [11.251, 8.819, 7.216], [14.269, 11.93, 0.226], [4.428, 7.96, 14.767], [0.765, 4.266, 3.527], [4.262, 13.795, 0.926], [10.443, 13.264, 2.966], [7.703, 7.687, 8.867], [5.789, 0.306, 11.594], [5.81, 1.689, 7.905], [6.667, 4.435, 5.833], [3.818, 1.63, 2.667], [7.592, 7.107, 11.822], [9.892, 2.942, 8.37], [9.905, 6.062, 3.774], [2.058, 7.61, 4.637], [5.178, 2.048, 13.591], [7.041, 4.698, 1.18], [6.983, 14.167, 4.58], [2.422, 0.26, 13.902], [9.279, 9.222, 12.197], [4.587, 9.225, 2.553], [7.724, 11.15, 6.129], [6.047, 11.809, 9.187], [10.751, 5.713, 14.149], [7.571, 3.586, 13.532]]}}, "notes_on_the_results": {"known_limit": "A later test found that the cells of amorphous Ge₂₂Te₄₃S₃₅ have partly unmixed. On average, Te is 67% of the atoms in a cell's richer half and 22% in the other, where a random mix would give about 51% and 35%. The means over the cells may therefore depend on their size, and needn't be a uniform film's. "}, "run_times": ["melt and quench on a learned NEP in LAMMPS, and an anneal on PET-MAD-S 1.6, 6 runs (100 atoms): 1,112 to 1,171 s each on 4 vCPUs (AMD EPYC).", "r²SCAN+rVV10 relaxation in VASP, 6 runs (100 atoms): 640 to 2,071 s each on 16 vCPUs (AMD EPYC, Intel Xeon).", "r²SCAN response to a field in VASP, with no result: 148 s on 16 vCPUs (AMD EPYC).", "r²SCAN+rVV10 elastic constants in VASP, 6 runs (100 atoms): 865 to 2,095 s each on 16 vCPUs (AMD EPYC, Intel Xeon).", "HSE06 levels in VASP, 4 runs (100 atoms): 163 to 359 s each on 16 vCPUs (AMD EPYC).", "r²SCAN optical spectrum in VASP, 4 runs (100 atoms): 491 to 1,367 s each on 16 vCPUs (AMD EPYC, Intel Xeon).", "r²SCAN response to a field in VASP, 3 runs (100 atoms): 2,900 to 4,279 s each on 16 vCPUs (AMD EPYC, Intel Xeon).", "r²SCAN+rVV10 force constants in VASP, 2 runs (100 atoms): 846 to 888 s each on 16 vCPUs (AMD EPYC)."]}